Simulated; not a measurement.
{"material": "amorphous Al₆₁La₂₅Ti₁₄ oxide", "nominal_atomic_percent": {"Al": 23.74, "La": 9.73, "O": 61.09, "Ti": 5.45}, "how_its_cells_were_made": "The learned potential PET-MAD-S 1.6 cooled 6 melts of about 101 atoms (starting temperature 3300 to 3800 K) at 73 to 84 K/ps, with its pressure corrected to DFT's, to 45% of their starting temperature, and then to 300 K in a few ps. VASP, in r²SCAN+rVV10 without spin, then relaxed each glass's atoms and volume at 0 K. Springs kept the hot anions from pairing. So fast a quench leaves more disorder than a real glass has, and the composition may really crystallise or unmix.", "cell": "Number 4 of 6. One cell's values scatter about the glass's.", "atoms_in_the_cell": {"Al": 24, "La": 10, "O": 63, "Ti": 6}, "structure": {"method": "A learned potential's quench, last relaxed in r²SCAN+rVV10 by our DFT code.", "cubic_cell_side_angstrom": 11.062, "positions_angstrom": {"Al": [[0.09, 3.27, 1.41], [2.46, 0.19, 10.26], [0.3, 9.02, 9.98], [6.69, 4.94, 9.84], [3.37, 0.44, 6.06], [4.22, 9.49, 8.13], [7.72, 2.82, 3.81], [7.28, 10.04, 9.32], [7.99, 10.41, 3.78], [5.32, 9.59, 4.97], [8.78, 7.21, 10.16], [0.98, 10.68, 7.82], [10.29, 1.81, 3.42], [4.58, 5.32, 1.23], [4.54, 7.8, 2.41], [9.41, 8.82, 1.37], [6.49, 9.91, 1.28], [10.32, 7.98, 4.01], [5.78, 5.26, 4.32], [5.05, 5.29, 7.24], [0.85, 2.1, 6.13], [10.86, 10.23, 4.94], [1.83, 5.08, 7.17], [5.43, 2.72, 5.98]], "La": [[5.51, 1.69, 9.04], [9.86, 4.71, 5.48], [8.49, 5.28, 1.99], [8.58, 1.04, 6.45], [2.27, 10.73, 2.97], [6.95, 7.81, 7.05], [2.76, 7.58, 5.21], [1.33, 6.68, 1.65], [9.41, 0.87, 10.67], [2.61, 3.76, 3.95]], "O": [[8.57, 1.02, 3.78], [4.75, 1.26, 6.66], [10.76, 8.33, 2.33], [3.69, 6.8, 0.78], [4.99, 5.97, 2.86], [3.72, 1.89, 2.59], [3.83, 10.48, 4.72], [5.29, 3.57, 7.51], [10.92, 10.98, 6.49], [7.06, 10.75, 10.91], [3.28, 4.15, 1.38], [6.97, 2.3, 5.32], [4.81, 3.81, 4.75], [2.95, 1.85, 9.76], [2.89, 8.4, 2.8], [7.82, 8.37, 9.24], [10.48, 7.4, 9.72], [0.48, 8.95, 8.16], [8.29, 0.26, 8.63], [6.76, 2.81, 2.33], [8.04, 9.64, 2.16], [0.71, 8.73, 4.82], [6.02, 5.06, 0.36], [10.0, 1.93, 1.46], [3.78, 10.2, 9.89], [1.18, 3.87, 6.06], [7.29, 3.27, 9.51], [10.15, 5.32, 7.98], [8.57, 7.4, 0.81], [10.71, 4.95, 1.29], [10.35, 2.84, 9.49], [5.85, 10.19, 8.36], [2.37, 0.56, 0.88], [5.94, 11.06, 2.51], [0.86, 10.87, 9.64], [0.86, 2.74, 2.9], [10.39, 2.2, 5.31], [1.79, 8.52, 10.89], [3.97, 7.91, 9.0], [9.67, 6.4, 3.89], [9.36, 3.44, 3.42], [4.89, 1.98, 0.3], [5.89, 6.08, 5.87], [0.98, 6.55, 6.7], [1.12, 1.62, 7.82], [8.36, 5.52, 9.92], [1.92, 5.95, 3.76], [9.3, 7.5, 6.71], [2.75, 10.44, 7.38], [1.28, 2.92, 0.14], [3.41, 5.62, 6.73], [6.03, 5.94, 8.54], [6.94, 10.22, 5.21], [10.06, 9.68, 11.05], [1.79, 4.38, 8.77], [8.7, 3.34, 7.17], [2.2, 1.44, 5.25], [5.43, 8.33, 3.81], [9.34, 9.43, 4.5], [4.75, 8.77, 6.5], [7.38, 4.7, 4.02], [5.19, 8.78, 0.99], [0.12, 0.21, 3.6]], "Ti": [[9.11, 4.02, 8.76], [3.04, 2.38, 0.75], [10.68, 7.23, 7.75], [5.46, 1.66, 2.01], [1.24, 2.81, 9.29], [3.64, 8.36, 10.66]]}}, "density": {"method": "The volume that VASP's r²SCAN+rVV10 gave after the learned potential's quench.", "known_error": "It was 4% from the measured density (root mean square) in 45 oxide glasses and dense films.", "g_per_cm3": 4.09}, "thermal_conductivity": {"method": "Calculated by the harmonic theory of Allen and Feldman, in r²SCAN+rVV10 without spin, by our plane-wave PAW DFT code. That relaxed the cell's atoms again at its volume, to 0.003 eV/Å, and found its force constants by perturbation theory, at 500 eV and Γ. They were interpolated to 4×4×4 wavevectors, with the long-ranged forces of the Born charges. A mode's diffusivity sums its couplings to the others by the heat flux, and we gave that sum's delta function a Gaussian's standard deviation of 1.2 meV, which is four spacings of the lower half of the modes. The modes have Bose–Einstein statistics, and the structure is frozen at every temperature. Anharmonicity, the long free paths of sound waves, any electrons' heat and a film's interfaces are left out.", "known_error": "It usually reads low, and it failed its check on films. For about 55 bulk oxide glasses at room temperature, it gave a median 0.8 of the measured value, and 0.65 to 1.1 for eight in ten. About a quarter of those were measured as diffusivities, which we multiplied by our own heat capacities. For 19 oxide and nitride films the median was 0.8 too, but that range was 0.5 to 1.6, and it predicted the changes between one laboratory's films no better than assuming none. In–Zn and In–Ga–Zn oxides read 0.45 to 0.75, and no oxide of Hf or Zr could be checked. Other temperatures are nearly unchecked, and the cold values can be much lower still, as Si₃N₄'s was at 100 K.", "at_300_k_w_per_m_k": 0.966, "along_x_y_and_z_at_300_k_w_per_m_k": [0.975, 0.928, 0.996], "by_temperature_w_per_m_k": {"100 K": 0.453, "150 K": 0.648, "200 K": 0.79, "250 K": 0.892, "300 K": 0.966, "400 K": 1.06, "500 K": 1.12, "600 K": 1.15}}, "dielectric_response": {"method": "Perturbation theory in r²SCAN+rVV10 by our DFT code, on a shifted 2×2×2 mesh, with the ions' part from the harmonic modes at Γ. One soft mode can dominate that part in a cell.", "known_error": "These weren't themselves checked against measurements. In 356 oxide cells both constants were a median 2% above those of a method in VASP, whose static constant erred by about 25% against measured oxides. That one was 1.6 to 1.8 times too high for five of nine films with much La or Zr, and only 0.4 to 0.6 of the four highest measured constants, those of Nb₂O₅, SrTa₂O₆, LaLuO₃ and a bismuth borate.", "electronic_dielectric_constant": 3.39, "static_dielectric_constant": 16.0, "mean_born_charges_e": {"Al": 2.76, "La": 4.05, "O": -2.08, "Ti": 4.09}}, "run_times": ["r²SCAN+rVV10 relaxation, perturbation theory with a field and Allen–Feldman sums in our DFT code (103 atoms): 533 s on 16 vCPUs (AMD EPYC)."]}